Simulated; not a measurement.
{"formula": "Ba3SrSn4O12", "space_group": "Pmmm", "property": "Mössbauer parameters", "of": {"nucleus": "119Sn"}, "method": {"name": "r²SCAN", "program": "dft", "known_error": "In our tests its isomer shifts missed 27 measured ones by 0.12 mm/s on average, and its splittings were typically a quarter off, and too large for tin(II)."}, "notes": ["The parameters are for atoms at rest. Velocities are for the γ ray of 23.87 keV. The splitting has the sign of eQVzz, for the excited level's tabulated quadrupole moment Q of −132 mb (Stone, IAEA, INDC(NDS)-0833, 2021). A site's number counts its element's sites in the structure's order.", "The isomer shift is against CaSnO₃ or SnO₂, from the density at the nucleus by a straight line that is fitted to the measured shifts of 27 sites. How well it ranks similar crystals hasn't been tested.", "Spin–orbit coupling is left out, which can move the gradients at and beside Sn. In our tests it moved some heavy elements' by next to nothing, and Bi's in Bi₂Se₃ by over half.", "The remaining notes are on the crystal's structure and ground state.", "The gap of an oxide of Zn, Cd, In or tetravalent Sn in r²SCAN is often half the real one."], "structure": {"cell": {"a": 4.112, "b": 5.82, "c": 11.631}, "sites": [["Ba", "1a", 0, 0, 0], ["Ba", "2r", 0, 0.5, 0.2518], ["Sr", "1c", 0, 0, 0.5], ["Sn", "1f", 0.5, 0.5, 0], ["Sn", "1h", 0.5, 0.5, 0.5], ["Sn", "2s", 0.5, 0, 0.2521], ["O", "1e", 0, 0.5, 0], ["O", "1g", 0, 0.5, 0.5], ["O", "2q", 0, 0, 0.2552], ["O", "4v", 0.5, 0.2458, 0.378], ["O", "4v", 0.5, 0.2498, 0.1258]], "relaxed_in": "r²SCAN", "starting_structure": "a calculated one from the Materials Project"}, "values": {"sites": {"Sn1": {"isomer_shift_mm_per_s": 0.02, "quadrupole_splitting_mm_per_s": 0.05, "Vzz_1e21_V_per_m2": -0.52, "asymmetry": 0.64, "Vzz_axis": "along a (towards a neighbouring O)"}, "Sn2": {"isomer_shift_mm_per_s": -0.02, "quadrupole_splitting_mm_per_s": 0.08, "Vzz_1e21_V_per_m2": -0.92, "asymmetry": 0.01, "Vzz_axis": "along b"}, "Sn3": {"isomer_shift_mm_per_s": 0.0, "quadrupole_splitting_mm_per_s": -0.02, "Vzz_1e21_V_per_m2": 0.19, "asymmetry": 0.77, "Vzz_axis": "along b"}}, "mean_isomer_shift_mm_per_s": 0.0}, "ground_state": {"method": "r²SCAN", "program": "dft", "energy_above_hull_meV_per_atom": 10, "magnetic_order": "none"}, "notes_on_the_results": {"notes": ["By Löwdin's projections, Sn1's valence shell holds 0.74 s and 1.50 p electrons, of which the p orbital along the axis of Vzz holds 0.50 electrons, and the two across it 0.50 each on average; Sn2's valence shell holds 0.73 s and 1.51 p electrons, of which the p orbital along the axis of Vzz holds 0.50 electrons, and the two across it 0.50 each on average; Sn3's valence shell holds 0.74 s and 1.50 p electrons, of which the p orbital along the axis of Vzz holds 0.50 electrons, and the two across it 0.50 each on average. These counts move charge from anions to cations, so they compare only between sites with like neighbours, and to about 0.03 electron. In our tests an imbalance of under 0.2 electron followed the gradient poorly. In a few test crystals an s electron was worth about +3.6 mm/s of shift, and a p electron −0.4."]}, "run_times": {"this_property": ["r²SCAN single point with electric field gradients (20 atoms, 140 k-points): 29 s on 4 vCPUs (AMD EPYC).", "r²SCAN single point (20 atoms, 140 k-points): 45 s on 4 vCPUs (AMD EPYC).", "Together these used 4.9 vCPU-minutes."]}}